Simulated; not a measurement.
{"formula": "C26H28Cl2N4O2RuS2", "space_group": "C2", "property": "refractive index and optical absorption", "method": {"name": "r²SCAN+rVV10 by independent particles, moved to HSE06's gap, without excitons, local fields, phonons or spin–orbit coupling", "program": "dft", "known_error": "In our tests on three crystals of molecules or rare-gas atoms the refractive index was 6 to 9% too high, partly because their relaxed cells are denser than the measured ones."}, "notes": ["If this gap lies between the filled and the empty d levels of Ru, excitations within that shell can absorb light far below it.", "The onsets rest on HSE06's gap, which is too narrow in such crystals, and leave out excitons, which lower a real edge and so take back much of that error, or reverse it. In our two tests, that gap lay 0.3 and 0.4 eV above the measured edge of absorption.", "Coordinates of k are in the reciprocal axes of the conventional cell.", "The remaining notes are on the crystal's structure and ground state.", "In a crystal of molecules, the gap in r²SCAN+rVV10 was typically 35 to 45% narrower than by G₀W₀ in our tests."], "values": {"refractive_index_at_long_wavelengths": 1.93, "electronic_permittivity": 3.73, "refractive_index_at_589_nm": 2.06, "refractive_index_at_589_nm_by_polarisation": {"at 30° from c": 1.76, "along b": 2.04, "at 26° from a": 2.35}, "birefringence_at_long_wavelengths": 0.417, "birefringence_at_589_nm": 0.591, "abbe_number": 7.0, "onset_of_direct_absorption_at_1_per_μm_eV": 3.12, "onset_above_band_gap_eV": 0.11, "onset_of_direct_absorption_at_10_per_μm_eV": 3.16, "direct_absorption_at_589_nm_per_μm": 0, "efficiency_of_an_ideal_solar_cell_0.5_μm_thick_by_direct_absorption_percent": 2.7}, "structure": {"cell": {"a": 15.641, "b": 10.202, "c": 8.16, "beta": 94.87}, "sites": [["N", "4c", 0.0313, 0, 0.1653], ["N", "4c", 0.1323, 0.1458, 0.9949], ["H", "4c", 0.0347, 0.7369, 0.1844], ["H", "4c", 0.0508, 0.1618, 0.4154], ["H", "4c", 0.061, 0.5993, 0.6617], ["H", "4c", 0.0692, 0.4895, 0.0399], ["H", "4c", 0.0896, 0.3232, 0.4671], ["H", "4c", 0.1049, 0.0804, 0.6945], ["H", "4c", 0.1013, 0.5046, 0.2558], ["H", "4c", 0.1374, 0.8879, 0.253], ["H", "4c", 0.1465, 0.2176, 0.3355], ["H", "4c", 0.1567, 0.3957, 0.1277], ["H", "4c", 0.1617, 0.6989, 0.029], ["H", "4c", 0.1825, 0.2916, 0.849], ["H", "4c", 0.2011, 0.9428, 0.5401], ["H", "4c", 0.194, 0.4966, 0.8305], ["Ru", "2a", 0, 0.1607, 0], ["C", "4c", 0.016, 0.7825, 0.7528], ["C", "4c", 0.0261, 0.919, 0.7591], ["C", "4c", 0.0696, 0.7048, 0.667], ["C", "4c", 0.0841, 0.2472, 0.3726], ["C", "4c", 0.0948, 0.9755, 0.6855], ["C", "4c", 0.095, 0.4386, 0.1504], ["C", "4c", 0.1136, 0.9698, 0.1769], ["C", "4c", 0.1346, 0.7646, 0.5887], ["C", "4c", 0.149, 0.8987, 0.5999], ["C", "4c", 0.1696, 0.0483, 0.0953], ["C", "4c", 0.1964, 0.212, 0.934], ["C", "4c", 0.2237, 0.661, 0.0037], ["C", "4c", 0.2403, 0.5569, 0.9013], ["O", "4c", 0.0535, 0.379, 0.7419], ["S", "4c", 0.0218, 0.3114, 0.1966], ["Cl", "4c", 0.1983, 0.6706, 0.4685]], "relaxed_in": "r²SCAN+rVV10", "starting_structure": "a measured one from the Crystallography Open Database"}, "ground_state": {"method": "r²SCAN+rVV10", "program": "dft", "energy_above_hull_meV_per_atom": 263, "magnetic_order": "none"}, "notes_on_the_results": {"notes": ["Every transition is moved up by 0.69 eV, which makes the least direct gap 3.12 eV, as in HSE06. The band gap in HSE06 is 3.01 eV, and without phonons nothing is absorbed between the two.", "The transition across r²SCAN+rVV10's least direct gap, at a point near k = (0.56, 0, −0.14), is weak: its Kane energy 2|p|²/m is 0.50 eV, as a mean over polarisations. The first transition at that point whose mean Kane energy is 1 eV or more lies 0.12 eV higher. But absorption is strong just above that gap, so the transition across the least direct gap doesn't describe the edge.", "The polarisations' onsets lie close together: their spread, from where one reaches 1 per μm to where all do, is 0.02 eV.", "Up to 10 eV, the mean ε₂, smoothed by 0.1 eV, has 5 peaks, of which the lowest in energy and the most prominent are 7.2 at 3.3 eV, 1.7 at 4.4 eV, 3.9 at 6.4 eV and 2.0 at 8.2 eV.", "Sunlight (AM1.5G) offers 1.8 mA/cm² above the band gap of 3.01 eV, of which a film 500 nm thick on a mirror, with no reflection at its front, absorbs 1.1 by direct transitions. With only the radiative loss of a perfect absorber with that gap, a film's efficiency would be 2.7%.", "The remaining notes are on the crystal's structure and ground state.", "Its volume ends 5% smaller than in the measured structure from which it began. The calculation leaves out thermal and zero-point expansion."]}, "run_times": {"this_property": ["HSE06 single point with band energies (65 atoms, 18 k-points, bands at 6 k-points): 63 s on 32 vCPUs (Intel Xeon).", "r²SCAN+rVV10 single point with independent-particle optics (65 atoms, 30 k-points, 15-point k-mesh for the optics, 265 bands, k·p interpolation between the k-points): 65 s on 16 vCPUs (Intel Xeon).", "r²SCAN+rVV10 single point with independent-particle optics (65 atoms, 30 k-points, 1 k-point for the optics, 89 empty bands): 1.7 min on 16 vCPUs (Intel Xeon).", "Together these used 79 vCPU-minutes."]}}